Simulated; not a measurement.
{"formula": "Ni3IrZn", "space_group": "P2_1/c", "property": "Bader charges", "method": {"name": "r²SCAN, with Bader's analysis of the density", "program": "our DFT code", "known_error": "In our tests on over 100 crystals, our DFT code's and VASP's mean charges of an element differed by 0.01 e in the median, and by about 0.3 e at most, in perchlorates, where our DFT code's match a calculation with all the electrons."}, "notes": ["A Bader charge is not an oxidation state: in a salt it's usually smaller, and in an alloy it also counts how the atoms share the space.", "Our own script averages the atoms' charges, and gives any maximum of the density on a bond between two like atoms of a non-metal or metalloid to those atoms.", "Electrons between the atoms, as in an electride, count as an atom's unless the density has a maximum there.", "The values leave out spin–orbit coupling.", "The remaining notes are on the crystal's structure and ground state.", "r²SCAN can give a metal moments that are too large, or that the real one lacks, and can choose the wrong order."], "values": {"mean_charges_e": {"Ni": 0.06, "Ir": -0.59, "Zn": 0.4}, "mean_basin_volumes_Å3": {"Ni": 10.7, "Ir": 16.4, "Zn": 10.5}}, "structure": {"cell": {"a": 5.698, "b": 7.228, "c": 8.066, "beta": 134.63}, "sites": [["Ni", "4e", 0.0093, 0.1256, 0.2544], ["Ni", "4e", 0.3988, 0.1236, 0.0459], ["Ni", "4e", 0.4008, 0.6241, 0.0499], ["Ir", "4e", 0.2003, 0.1244, 0.6549], ["Zn", "4e", 0.2027, 0.6248, 0.6566]], "relaxed_in": "r²SCAN", "starting_structure": "a calculated one from the Alexandria database"}, "ground_state": {"method": "r²SCAN", "program": "our DFT code", "energy_above_hull_meV_per_atom": 22, "magnetic_order": "ferromagnetic"}, "run_times": {"this_property": ["Our DFT code, r²SCAN single point with Bader charges (20 atoms, 360 k-points, spin-polarised): 3.8 min on 16 vCPUs (Intel Xeon)."]}}